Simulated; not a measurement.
{"formula": "Sc4Sb2O", "space_group": "I4/mmm", "property": "optical response and colour of a metal", "method": {"name": "r²SCAN", "program": "dft", "known_error": "In our tests on 21 metals, its reflectance near 633 nm missed the measured one by 4 percentage points in the median, but by 19 to 28 in copper, TiN and AuAl₂, and in an earlier test by 38 in VN."}, "notes": ["The spectrum is that of independent particles, without local fields or spin–orbit coupling. The free electrons' damping isn't calculated, but taken as 0.1 eV. The transitions between bands are smeared by 0.1 eV, and their lifetimes, which would smooth peaks and dips, are left out.", "A reflectance is a flat surface's at normal incidence, and the colour is that of its mirror reflection in daylight. They and ε are means over polarisations. The film is free-standing and has that mean ε, and the sunlight is AM1.5G. The sphere is far smaller than the wavelength, and a value for a range is a mean over photon energy. The dip is the lowest clear local minimum from 390 to 750 nm, and its place is only rough.", "The lowest plasmon is taken as the first energy at which ε₁ rises through zero with an ε₂ under 2, or under 5 if that zero is sharp. The strongest peak of energy loss can lie far higher. Over 8 eV ε₁ often grazes zero, so the plasmon can be many eV wide, and another zero could have counted. Its energy hasn't been tested against measurement."], "values": {"unscreened_plasma_energy_of_free_electrons_eV": 2.65, "least_unscreened_plasma_energy_over_polarisations_eV": 1.95, "polarisation_of_plasmon_and_onset": "across c", "lowest_plasmon_eV": 15.8, "interband_onset_eV": null, "reflectance_percent": {"450 nm": 34, "550 nm": 29, "633 nm": 33, "650 nm": 35}, "permittivity_at_633_nm": {"ε1": 1.5, "ε2": 7.3}, "dip_in_reflectance": {"wavelength_nm": 570, "reflectance_percent": 28}, "interband_ε2": {"0.5 eV": 55, "0.75 eV": 41, "1 eV": 19, "1.25 eV": 15, "1.5 eV": 12, "2 eV": 6.8, "3 eV": 10, "5 eV": 9.5}, "colour_CIELAB": {"L*": 61, "a*": 3, "b*": -6, "C*": 7}, "sunlight_absorbed_by_an_opaque_piece_percent": 55, "daylight_through_a_10_nm_film_percent": 51, "width_of_hyperbolic_range_eV": 0.0, "absorption_of_a_small_sphere_in_water_um2_per_um3": {"400 to 700 nm": 15, "700 to 1350 nm": 10}, "mean_interband_ε2_from_800_to_2500_nm": 26}, "structure": {"cell": {"a": 4.204, "c": 15.863}, "sites": [["Sc", "4c", 0, 0.5, 0], ["Sc", "4e", 0, 0, 0.1764], ["Sb", "4e", 0, 0, 0.3608], ["O", "2a", 0, 0, 0]], "relaxed_in": "r²SCAN", "starting_structure": "a calculated one from the Alexandria database"}, "ground_state": {"method": "r²SCAN", "program": "dft", "energy_above_hull_meV_per_atom": 89, "magnetic_order": "none"}, "notes_on_the_results": {"notes": ["The free electrons' plasma energy is 2.65 eV (2.9 across c and 1.9 along c). The plasmon is given for light polarised across c, where the crystal conducts best. That polarisation's ε₁ first rises through zero at 1.65 eV, but with an ε₂ of 8.2 that is too damped to count as a plasmon. The lowest zero that is sharp, or has little loss, is the plasmon at 15.80 eV.", "Up to 8 eV, the mean ε₂ of the transitions between bands has local peaks of 12 at 3.7 eV and 10 at 4.8 eV. For light polarised across c, the ε₂ of the transitions between bands is already over 1 at 0.3 eV, the lowest energy that is looked at, so no onset is given. A clear window, in which it stays under 1 just above the plasmon, is looked for only where the plasmon lies under 5 eV.", "At 633 nm, depending on the polarisation, it reflects 32% across c and 36% along c, a contrast of 4 points.", "Between 0.5 and 5 eV, a small sphere of it in water absorbs with its most prominent peak at 1.92 eV, where its cross-section for each volume is 19 μm² per μm³ and ε is 1.3 + 7.3i for the polarisation that absorbs most. By 5 eV that cross-section has risen further, to 51. The sphere's plasmon needs ε₁ near −3.5 and a small ε₂.", "From 5.07 eV to 5.69 eV, ε₁ is negative for one polarisation and positive for another, and that is the widest of several such stretches. But to count as hyperbolic it has to be larger in size than ε₂ in both, and no such range is 0.05 eV wide. Within that stretch it comes nearest at 5.28 eV, where ε is −1.7 + 8.0i across c and 2.6 + 7.5i along c."]}, "run_times": {"this_property": ["r²SCAN single point with independent-particle optics (7 atoms, 400 k-points, 200-point k-mesh for the optics, 103 bands, k·p interpolation between the k-points): 38 s on 4 vCPUs (AMD EPYC)."]}}